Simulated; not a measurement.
{"formula": "Zn6InGa8", "space_group": "R-3", "property": "plasma frequency and Fermi velocity", "method": {"name": "r²SCAN", "program": "The DFT code and BoltzTraP2 26.3.1", "known_error": "In our tests on 28 metals, its plasma frequencies missed the measured ones by 13% in the median and were mostly too high, most of all in the magnets Fe and FeSn, at 1.7 and 2.6 times the measured."}, "notes": ["BoltzTraP2 interpolated the bands from 7526 irreducible k-points. The sums over the Fermi surface are at 300 K, without spin–orbit coupling. The plasma frequency is Drude's, unscreened. All electrons are taken to have one mean free path λ, which isn't calculated. Correlations that make electrons heavier are left out."], "values": {"plasma_frequency_eV": 6.59, "rms_fermi_velocity_1e5_m_per_s": 9.81, "resistivity_times_mean_free_path_1e-16_ohm_m2": 11.9, "lowest_plasma_frequency_eV": 5.2, "highest_plasma_frequency_eV": 7.19, "resistivity_times_mean_free_path_along_best_axis_1e-16_ohm_m2": 10.3, "resistivity_times_mean_free_path_along_worst_axis_1e-16_ohm_m2": 17.2}, "structure": {"cell": {"a": 8.061, "c": 14.119}, "sites": [["Zn", "18f", 0.0089, 0.1985, 0.6358], ["In", "3a", 0, 0, 0], ["Ga", "6c", 0, 0, 0.2072], ["Ga", "18f", 0.0087, 0.3339, 0.1333]], "relaxed_in": "r²SCAN", "starting_structure": "a calculated one from the Alexandria database"}, "ground_state": {"method": "r²SCAN", "program": "dft", "energy_above_hull_meV_per_atom": 86, "magnetic_order": "none"}, "notes_on_the_results": {"notes": ["The plasma frequency is 7.19 eV in the ab plane and 5.20 along c, with a root mean square of 6.59. On their own k-mesh, these sums have 0.30 states per eV and atom at the Fermi level.", "The resistivity times λ is 10.3 × 10⁻¹⁶ Ω m² in the ab plane and 17.2 along c, with a harmonic mean of 11.9."]}, "run_times": {"this_property": ["r²SCAN single point with band energies, 15 runs (15 atoms, 175 k-points): from 8 s (bands at 60 k-points) to 1.8 min (bands at 1,882 k-points) on 16 vCPUs (AMD EPYC), summing to 13 min.", "BoltzTraP2, band interpolation and Boltzmann transport, 5 runs (15 atoms, 7 bands): from 7 s (60 irreducible k-points) to 54 s (2,892 irreducible k-points) on 4 vCPUs (Intel Xeon), summing to 1.8 min.", "BoltzTraP2, band interpolation and Boltzmann transport (15 atoms, 7 bands, 7,526 irreducible k-points): 2.6 min on 32 vCPUs (Intel Xeon).", "Together these used 4.9 vCPU-hours."]}}